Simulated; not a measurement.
{"formula": "BaMgRhZn2", "space_group": "P4/mmm", "property": "optical response and colour of a metal", "method": {"name": "r²SCAN", "program": "dft", "known_error": "In our tests on 21 metals, its reflectance near 633 nm missed the measured one by 4 percentage points in the median, but by 19 to 28 in copper, TiN and AuAl₂, and in an earlier test by 38 in VN."}, "notes": ["The spectrum is that of independent particles, without local fields or spin–orbit coupling. The free electrons' damping isn't calculated, but taken as 0.1 eV. The transitions between bands are smeared by 0.1 eV, and their lifetimes, which would smooth peaks and dips, are left out.", "A reflectance is a flat surface's at normal incidence, and the colour is that of its mirror reflection in daylight. They and ε are means over polarisations. The film is free-standing and has that mean ε, and the sunlight is AM1.5G. The sphere is far smaller than the wavelength, and a value for a range is a mean over photon energy. The dip is the lowest clear local minimum from 390 to 750 nm, and its place is only rough.", "The lowest plasmon is taken as the first energy at which ε₁ rises through zero with an ε₂ under 2, or under 5 if that zero is sharp. The strongest peak of energy loss can lie far higher. Over 8 eV ε₁ often grazes zero, so the plasmon can be many eV wide, and another zero could have counted. Its energy hasn't been tested against measurement."], "values": {"unscreened_plasma_energy_of_free_electrons_eV": 4.27, "polarisation_of_plasmon_and_onset": "none, as they are those of the mean ε", "lowest_plasmon_eV": 10.21, "interband_onset_eV": null, "reflectance_percent": {"450 nm": 35, "550 nm": 39, "633 nm": 37, "650 nm": 36}, "permittivity_at_633_nm": {"ε1": 6.2, "ε2": 11}, "dip_in_reflectance": {"wavelength_nm": 460, "reflectance_percent": 34}, "interband_ε2": {"0.5 eV": 11, "0.75 eV": 8.4, "1 eV": 5.7, "1.25 eV": 4.2, "1.5 eV": 5.1, "2 eV": 11, "3 eV": 9.6, "5 eV": 4.9}, "colour_CIELAB": {"L*": 68, "a*": -3, "b*": 3, "C*": 4}, "sunlight_absorbed_by_an_opaque_piece_percent": 56, "daylight_through_a_10_nm_film_percent": 38, "width_of_hyperbolic_range_eV": 0.0, "absorption_of_a_small_sphere_in_water_um2_per_um3": {"400 to 700 nm": 17, "700 to 1350 nm": 14}, "mean_interband_ε2_from_800_to_2500_nm": 6.5}, "structure": {"cell": {"a": 4.939, "c": 4.924}, "sites": [["Ba", "1a", 0, 0, 0], ["Mg", "1c", 0.5, 0.5, 0], ["Rh", "1d", 0.5, 0.5, 0.5], ["Zn", "2e", 0, 0.5, 0.5]], "relaxed_in": "r²SCAN", "starting_structure": "a calculated one from the Alexandria database"}, "ground_state": {"method": "r²SCAN", "program": "dft", "energy_above_hull_meV_per_atom": 48, "magnetic_order": "none"}, "notes_on_the_results": {"notes": ["The free electrons' plasma energy is 4.27 eV (4.2 across c and 4.3 along c). The mean ε₁ first rises through zero at 1.31 eV, but with an ε₂ of 5.1 that is too damped to count as a plasmon. The lowest zero that is sharp, or has little loss, is the plasmon at 10.21 eV.", "Up to 8 eV, the mean ε₂ of the transitions between bands has local peaks of 11 at 2.3 eV and 10 at 3.1 eV. It is already over 1 at 0.3 eV, the lowest energy that is looked at, so no onset is given. A clear window, in which it stays under 1 just above the plasmon, is looked for only where the plasmon lies under 5 eV.", "Between 0.5 and 5 eV, a small sphere of it in water absorbs with its most prominent peak at 1.25 eV, where its cross-section for each volume is 23 μm² per μm³ and ε is −4.0 + 4.0i for the polarisation that absorbs most. By 5 eV that cross-section has risen further, to 83. The sphere's plasmon needs ε₁ near −3.5 and a small ε₂.", "From 3.78 eV to 4.43 eV, ε₁ is negative for one polarisation and positive for another, and that is the widest of several such stretches. But to count as hyperbolic it has to be larger in size than ε₂ in both, and no such range is 0.05 eV wide. Within that stretch it comes nearest at 4.07 eV, where ε is −1.8 + 8.8i across c and 1.8 + 8.4i along c."]}, "run_times": {"this_property": ["r²SCAN single point with independent-particle optics (5 atoms, 490 k-points, 245-point k-mesh for the optics, 77 bands, k·p interpolation between the k-points): 36 s on 4 vCPUs (AMD EPYC)."]}}